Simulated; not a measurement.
{"formula": "Cs3CaMg2Cl9", "space_group": "P-3m1", "property": "effective masses", "method": {"name": "r²SCAN+rVV10 without spin–orbit coupling or phonons, as the bare bands' conductivity masses, averaged over each edge's carriers at 300 K", "program": "The DFT code and BoltzTraP2 26.3.1", "known_error": "In our tests against HSE06 with spin–orbit coupling, r²SCAN's mean masses were 8% off for the electrons of 12 semiconductors and 13% off for the holes of nine, which were mostly too light."}, "notes": ["A carrier's mass is the harmonic mean over directions.", "The distance to the next band is the least at one k-point, among the states within 0.1 eV of the edge.", "Spin–orbit coupling splits a degenerate valence top, and can make the holes' density-of-states mass lighter.", "The remaining notes are on the crystal's structure and ground state.", "The gap of a halide in r²SCAN+rVV10 is typically 25 to 35% too narrow, by our tests."], "values": {"electron_mass_mₑ": 0.43, "electron_masses_by_direction_mₑ": {"in the ab plane": 0.41, "along c": 0.47}, "electron_density_of_states_mass_mₑ": 0.42, "effective_density_of_conduction_states_at_300_K_per_cm3": 6.8e+18, "conduction_bottom_at": "Γ", "distance_to_the_next_conduction_band_eV": 0.57, "hole_mass_mₑ": 2.1, "hole_masses_by_direction_mₑ": {"in the ab plane": 2.1, "along c": 2.2}, "hole_density_of_states_mass_mₑ": 7.9, "effective_density_of_valence_states_at_300_K_per_cm3": 5.5e+20, "valence_top_at": "A", "distance_to_the_next_valence_band_eV": 0.0}, "structure": {"cell": {"a": 7.268, "c": 8.917}, "sites": [["Cs", "1a", 0, 0, 0], ["Cs", "2d", "1/3", "2/3", 0.3321], ["Ca", "1b", 0, 0, 0.5], ["Mg", "2d", "1/3", "2/3", 0.8411], ["Cl", "3e", 0.5, 0, 0], ["Cl", "6i", 0.1732, 0.8268, 0.6764]], "relaxed_in": "r²SCAN+rVV10", "starting_structure": "a calculated one from the Alexandria database"}, "ground_state": {"method": "r²SCAN+rVV10", "program": "dft", "energy_above_hull_meV_per_atom": 6, "magnetic_order": "none"}, "notes_on_the_results": {"notes": ["Three bands meet at the valence top, to within 5 meV."]}, "run_times": {"this_property": ["r²SCAN+rVV10 single point with band energies, 6 runs (15 atoms, 36 k-points): from 9 s (bands at 24 k-points) to 45 s (bands at 320 k-points) on 16 vCPUs (Intel Xeon), summing to 2.6 min.", "BoltzTraP2, band interpolation and Boltzmann transport (15 atoms, 10 bands, 474 irreducible k-points): 13 s on 4 vCPUs (AMD EPYC).", "Together these used 42 vCPU-minutes."]}}